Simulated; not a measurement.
{"formula": "SrSbS2F", "space_group": "P-1", "property": "point defect", "of": {"defect": "F vacancy", "site": ["F", "2i", 0.0001, 0.2489, 0.9993]}, "method": {"name": "DD-RSH-CAM supercell at one k-point, with the atoms held where r²SCAN+rVV10 left them after a search in PBEsol, and corrected for its size", "program": "VASP 6.6.1, with our DFT code for the band gap and the permittivities, and pydefect 0.10.1 for the correction", "known_error": "Seven anion vacancies' levels were 0.2 eV from measured ones on average."}, "notes": ["A shallow level's depth isn't the hybrid's own, since the model takes its mass and permittivity from the study in r²SCAN. In our tests on seven alkali halides, DD-RSH-CAM's gap was within 0.45 eV of the measured one in five, and 0.8 and 1.3 eV too wide in the two fluorides. So this gap may be too wide, and levels may lie nearer one edge or both than is given.", "The remaining notes are on the crystal's structure and ground state.", "The gap in r²SCAN+rVV10 is typically 20 to 30% too narrow, by our tests."], "caution": "Some of these results are doubtful; see the notes after them.", "values": {"host_band_gap_eV": 2.45, "stable_charges": [1, 0], "transition_levels": [{"charges": "+1/0", "above_valence_band_eV": 2.41, "below_conduction_band_eV": 0.04, "kind": "shallow donor"}]}, "structure": {"cell": {"a": 5.785, "b": 5.857, "c": 13.34, "alpha": 85.58, "beta": 86.12, "gamma": 89.84}, "sites": [["Sr", "2i", 0.2318, 0.4792, 0.106], ["Sr", "2i", 0.2682, 0.0162, 0.8939], ["Sb", "2i", 0.2295, 0.9635, 0.3688], ["Sb", "2i", 0.2735, 0.5975, 0.6318], ["S", "2i", 0.1599, 0.3813, 0.3772], ["S", "2i", 0.2186, 0.9615, 0.1909], ["S", "2i", 0.2809, 0.5278, 0.8093], ["S", "2i", 0.335, 0.0203, 0.6291], ["F", "2i", 0.0001, 0.2489, 0.9993], ["F", "2i", 0.5, 0.2516, 0.9992]], "relaxed_in": "r²SCAN+rVV10", "starting_structure": "a calculated one from the Open Quantum Materials Database"}, "ground_state": {"method": "r²SCAN+rVV10", "program": "our DFT code", "energy_above_hull_meV_per_atom": 0, "magnetic_order": "none"}, "notes_on_the_results": {"notes": ["Charges from +1 to −1 were calculated, in a supercell of 80 atoms whose images lie 11.7 Å apart. There, at one mean-value k-point, away from Γ, VASP relaxed six defect structures with PBEsol, and then, with r²SCAN+rVV10, the best at each charge that the defect held. A relaxation stops, often at its first step in the second functional, once it is predicted to gain under 4 meV more in the first or 8 meV in the second, and that gain is counted. One that runs out of steps may have up to 50 meV left. The size correction (after Kumagai and Oba) uses a static permittivity of 10.0 to 14.3 by axis. Of two sites it is on the one that is lowest at a charge of +1, by 0.00 eV in PBEsol. Its other charges were started only there, and on another site its levels may differ.", "VASP then ran DD-RSH-CAM on two of the defect's structures and on the perfect cell, with the atoms held. Those are the states that were stable in r²SCAN or might become so, and the hybrid hasn't tested any other charge. The valence-band top is the perfect cell's highest level, moved by r²SCAN's step from its k-point to the true top, and the gap of 2.5 eV is DD-RSH-CAM's by our DFT code. These values leave out spin–orbit coupling, which hardly changes the ground state's gap. DD-RSH-CAM's share of exact exchange falls from 100% at short range to 17% at long range, which is the inverse of the crystal's electronic permittivity, and is half way between at 0.4 Å.", "As the Fermi level rises through the gap, the defect's charge goes from +1 to 0. (+1/0) is shallow: no deeper state of its electron was found, and a hydrogen-like model with a calculated band mass of 0.4 free-electron masses binds it by roughly 0.038 eV. No negative state was found to be stable in the gap.", "Counting from the valence-band top, the study from r²SCAN+rVV10's energies, in HSE06's gap of 2.1 eV, has (+1/0) shallow, about 0.038 eV from the conduction-band bottom by a hydrogen-like model.", "At a charge of +1, its 4 nearest Sr (at first 2.49 Å away) move about 0.2 Å outwards, and its 4 nearest F (at first 2.89 to 2.94 Å away) move about 0.15 Å inwards.", "In DD-RSH-CAM some of the charge is in a band at a charge of 0, so that state is left out.", "These further numbers aren't settled. A state at a charge of 0 isn't counted, since some of the charge is in a band. If it is counted, then by DD-RSH-CAM's own states, at +1 and 0, (+1/0) lies 0.18 eV inside the conduction band. The energy of so spread an electron depends on the cell. At its one k-point, the perfect crystal's lowest empty level lies 0.44 eV above the conduction-band bottom, and the electron gains up to 0.25 eV by exchange with itself."]}, "run_times": {"this_property": ["Our DFT code, r²SCAN DFPT permittivity and Born charges with their ground state (20 atoms, 36 k-points, further k-points of its own for the field's response): 3.3 min on 16 vCPUs (Intel Xeon).", "Our DFT code, RPA@r²SCAN dielectric matrix at one q-point with its ground state (20 atoms, 2 k-points, 1,876 empty bands, 150 eV screening cutoff): 98 s on 16 vCPUs (Intel Xeon).", "Our DFT code, DD-RSH-CAM single point (20 atoms, 24 k-points): 2.0 min on 32 vCPUs (Intel Xeon).", "Our DFT code, DD-RSH-CAM's screened stand-in single point with band energies (20 atoms, 24 k-points, bands at 3 k-points): 2.5 min on 32 vCPUs (Intel Xeon).", "Our DFT code, r²SCAN single point (20 atoms, 24 k-points): 19 s on 4 vCPUs (AMD EPYC).", "Our DFT code, r²SCAN single point (20 atoms, 100 k-points): 16 s on 16 vCPUs (AMD EPYC).", "Our DFT code, r²SCAN single point with band energies, 3 runs (20 atoms, 24 k-points): from 8 s (bands at 15 k-points) to 13 s (bands at 70 k-points) on 16 vCPUs (AMD EPYC), summing to 33 s.", "Our DFT code, HSE06 single point with band energies (20 atoms, 24 k-points, bands at 3 k-points): 2.0 min on 32 vCPUs (Intel Xeon).", "Our DFT code, r²SCAN single point with band energies (20 atoms, 50 k-points, bands at 4 k-points): 13 s on 16 vCPUs (Intel Xeon).", "Our DFT code, r²SCAN DFPT Γ-point phonons, permittivity and Born charges with their ground state (20 atoms, 36 k-points, further k-points of its own for the field's response): 4.0 min on 16 vCPUs (Intel Xeon).", "pydefect, finite-size charge corrections, 6 runs: 1 to 3 s each on 4 vCPUs, summing to 13 s.", "Its runs, timed or not, include those on the perfect crystal, and the semilocal search for the defect's structures."]}}